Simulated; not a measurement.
{"formula": "MgIr2O6", "space_group": "P4_2/mnm", "property": "a calculation that gave no result", "of": {"calculation": "magnetocrystalline anisotropy", "settings": {"functional": "r2SCAN", "self-consistent": false}}, "method": {"name": "magnetocrystalline anisotropy, for the crystal as relaxed in r²SCAN", "program": "dft"}, "notes": ["The remaining notes are on the crystal's structure and ground state.", "Without a U, r²SCAN can turn an insulating oxide or halide with moments into a metal.", "The magnetic orders were compared without spin–orbit coupling, which is strong on Ir, and can change which is lowest.", "r²SCAN can give a metal moments that are too large, or that the real one lacks, and can choose the wrong order."], "caution": "The crystal's structure or ground state is in some doubt; see the notes after the results.", "structure": {"cell": {"a": 4.519, "c": 9.289}, "sites": [["Mg", "2a", 0, 0, 0], ["Ir", "4e", 0, 0, 0.3318], ["O", "4f", 0.3137, 0.3137, 0], ["O", "8j", 0.3008, 0.3008, 0.3306]], "relaxed_in": "r²SCAN", "starting_structure": "a guess, made by putting other elements into another crystal's structure, and relaxing or resizing it with learned potentials"}, "ground_state": {"method": "r²SCAN", "program": "dft", "energy_above_hull_meV_per_atom": 0, "magnetic_order": "antiferromagnetic"}, "notes_on_the_results": {"notes": ["The anisotropy is not settled, since the spins' response to spin–orbit coupling could not be solved.", "The remaining notes are on the crystal's structure and ground state.", "Spin–orbit coupling takes the ground state's density of states at the Fermi level from 0.22 to 0.16 per eV per atom.", "By the formula's charges, its Ir has four 5d electrons, and in an octahedron spin–orbit coupling usually leaves such an ion with no moment (J = 0). So the real crystal may well have no moments on Ir, and no order of them. In our tests K₂OsBr₆ and Ba₂YIrO₆ kept their moments even with the coupling, though both are really non-magnetic (Warzanowski et al., doi:10.1103/PhysRevB.108.125120, 2023; and Hammerath et al., arXiv:1707.06027, 2017).", "Spin–orbit coupling takes the ground state's largest spin moment from 0.38 to 0.14 μB."]}, "run_times": {"this_calculation": ["r²SCAN single point with force-theorem magnetic anisotropy, stopped by an error (18 atoms, 216 k-points, spin-polarised): 90 s on 16 vCPUs (Intel Xeon)."]}}